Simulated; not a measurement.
{"formula": "Ca2Pt3Sn5", "space_group": "Cmc2_1", "property": "electric field gradients and quadrupole couplings", "method": {"name": "r²SCAN", "program": "dft", "known_error": "These runs use's own PAW data, which differ from the ground state's."}, "notes": ["The gradients are for atoms at rest. Vzz is the tensor's principal value of largest size. A coupling is the size of eQVzz/h, for the isotope's tabulated quadrupole moment Q (Stone, IAEA, INDC(NDS)-0833, 2021). A site's number counts its element's sites in the structure's order.", "Spin–orbit coupling is left out, which can move the gradients at and beside Pt and Sn. In our tests it moved some heavy elements' by next to nothing, and Bi's in Bi₂Se₃ by over half."], "caution": "Some of these results are doubtful; see the notes after them.", "structure": {"cell": {"a": 4.476, "b": 26.615, "c": 7.395}, "sites": [["Ca", "4a", 0, 0.0232, 0], ["Ca", "4a", 0, 0.3273, 0.0295], ["Pt", "4a", 0, 0.1067, 0.744], ["Pt", "4a", 0, 0.2778, 0.5325], ["Pt", "4a", 0, 0.4492, 0.7842], ["Sn", "4a", 0, 0.0972, 0.3771], ["Sn", "4a", 0, 0.2053, 0.8197], ["Sn", "4a", 0, 0.2087, 0.2454], ["Sn", "4a", 0, 0.3816, 0.4919], ["Sn", "4a", 0, 0.4526, 0.1625]], "relaxed_in": "r²SCAN", "starting_structure": "a calculated one from the Alexandria database"}, "values": {"sites": {"Ca1": {"Vzz_1e21_V_per_m2": -0.82, "asymmetry": 0.63, "isotope": "43Ca", "quadrupole_coupling_size_MHz": 0.808, "highest_NQR_line_MHz": 0.166}, "Ca2": {"Vzz_1e21_V_per_m2": 1.67, "asymmetry": 0.64, "isotope": "43Ca", "quadrupole_coupling_size_MHz": 1.64, "highest_NQR_line_MHz": 0.337}, "Pt1": {"Vzz_1e21_V_per_m2": 6.14, "asymmetry": 0.19, "Vzz_axis": "at 58° to its shortest bond (to Sn)"}, "Pt2": {"Vzz_1e21_V_per_m2": -1.85, "asymmetry": 0.85, "Vzz_axis": "along a"}, "Pt3": {"Vzz_1e21_V_per_m2": 5.72, "asymmetry": 0.14, "Vzz_axis": "at 86° to its shortest bond (to Sn)"}, "Sn1": {"Vzz_1e21_V_per_m2": 19.5, "asymmetry": 0.18}, "Sn2": {"Vzz_1e21_V_per_m2": 7.73, "asymmetry": 0.68}, "Sn3": {"Vzz_1e21_V_per_m2": 11.0, "asymmetry": 0.14}, "Sn4": {"Vzz_1e21_V_per_m2": -7.38, "asymmetry": 0.9}, "Sn5": {"Vzz_1e21_V_per_m2": 4.22, "asymmetry": 0.24}}}, "ground_state": {"method": "r²SCAN", "program": "dft", "energy_above_hull_meV_per_atom": 0, "magnetic_order": "none"}, "notes_on_the_results": {"notes": ["At Pt1, a coarser mesh of k-points changes the gradient by 7%.", "At Pt2, a coarser mesh of k-points changes the gradient by 16%.", "At Pt3, a coarser mesh of k-points changes the gradient by 6%.", "By Löwdin's projections in the DFT code, Pt1's d orbitals hold 9.07 electrons, and dxy + dx²−y² − (dxz + dyz)/2 − dz² is +0.07, with z along the axis of Vzz; Pt2's d orbitals hold 9.04 electrons, and dxy + dx²−y² − (dxz + dyz)/2 − dz² is +0.04, with z along the axis of Vzz; Pt3's d orbitals hold 9.09 electrons, and dxy + dx²−y² − (dxz + dyz)/2 − dz² is +0.05, with z along the axis of Vzz. These counts move charge from anions to cations, so they compare only between sites with like neighbours, and to about 0.03 electron. A positive imbalance makes Vzz more positive, but uneven p orbitals, which aren't counted, often outweigh it.", "The gradient at Pt1, Pt2 and Pt3 is what is left of large parts that cancel.", "At Ca1, Ca2, Sn1, Sn2, Sn3, Sn4 and Sn5, a coarser mesh of k-points may change the gradient by up to a quarter, or by 0.04 × 10²¹ V/m² where it is small.", "We haven't compared a gradient at Pt1, Pt2 and Pt3 with measurement, so the known error doesn't cover it.", "Where the asymmetry is near 1, Vzz's sign and axis say little."]}, "run_times": {"this_property": ["r²SCAN single point with electric field gradients (20 atoms, 450 k-points): 1.7 min on 16 vCPUs (Intel Xeon).", "r²SCAN single point with electric field gradients on a coarser k-mesh as a check (20 atoms, 288 k-points): 4.3 min on 4 vCPUs (Intel Xeon).", "r²SCAN single point (20 atoms, 288 k-points): 36 s on 16 vCPUs (AMD EPYC).", "Together these used 54 vCPU-minutes."]}}